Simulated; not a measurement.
{"formula": "BiZrS2", "space_group": "R-3m", "property": "relaxed structure and formation energy", "method": {"name": "r²SCAN", "program": "our DFT code", "known_error": "On compounds other than oxides and halides in our tests, it missed measured formation enthalpies by 0.06 eV per atom and volumes by 1.6% on average. Its competing phases and elements may have used any of our builds. Put on one zero, their energies agreed within 0.13 meV per atom in nine of ten, but about one magnetic run in fifty ended in another state."}, "notes": ["A learned potential took the relaxation's first steps, and DFT finished it. No distortion of lower symmetry was looked for, except any that an order of spins or orbitals brings, so the crystal may be unstable against one.", "The values with spin–orbit coupling rest on a further run, with no atom moved. All the others leave it out. In our tests on six compounds, our DFT code and VASP differed by 0.01 eV per atom on average in the coupling's effect on the formation energy.", "The hull is built from a list of measured and predicted phases of these elements, in the same method. Most of those were relaxed by a learned potential and then loosely by DFT, which in a few left the potential's cell as it was.", "In our tests the cohesive energies of 22 transition metals missed by 0.4 eV per atom on average, and a compound carries its elements' errors in proportion.", "Without spin–orbit coupling, which lowers free atoms of Tl, Pb, Bi and Po, the cohesive energy is too high.", "The states at the Fermi level are averaged over about 0.1 eV.", "Our list of phases has no other structure of this formula, so none was compared."], "values": {"formation_energy_eV_per_atom": -1.223, "energy_above_hull_meV_per_atom": 122, "cohesive_energy_eV_per_atom": 4.69, "band_gap_eV": 0.0, "states_at_fermi_level_per_eV_per_atom": 0.48, "unenhanced_sommerfeld_coefficient_mJ_per_K2_per_mol_of_atoms": 1.13, "density_g_per_cm3": 6.18, "volume_Å3_per_atom": 24.46, "magnetic_order": "none", "formation_energy_with_spin_orbit_eV_per_atom": -1.238, "band_gap_with_spin_orbit_eV": 0.0, "states_at_fermi_level_with_spin_orbit_per_eV_per_atom": 0.45, "dimensions_of_bonding": 3, "is_polar": false, "nearest_neighbours_Å": {"Zr–S": 2.58, "Bi–S": 2.86}, "neighbours": {"Bi": "2 S at 2.86 Å (180° apart)", "Zr": "6 S at 2.58 Å and 6 Zr at 3.58 Å [ZrS₆ octahedron]", "S": "3 Zr at 2.58 Å and 1 Bi at 2.86 Å"}, "shortest_distances_of_other_pairs_Å": {"Bi–Bi": 3.58}, "lowest_mixture_of_other_formulas": [{"formula": "ZrS2", "space_group": "P-3m1", "share_of_atoms": 0.75, "formation_energy_eV_per_atom": -1.793, "structure_is_from": "the Materials Project"}, {"formula": "Bi", "share_of_atoms": 0.25}], "energy_above_that_mixture_meV_per_atom": 122}, "structure": {"cell": {"a": 3.582, "c": 26.416}, "sites": [["Bi", "3a", 0, 0, 0], ["Zr", "3b", 0, 0, 0.5], ["S", "6c", 0, 0, 0.1084]], "relaxed_in": "r²SCAN", "before_relaxation": {"source": "a calculated one from the Alexandria database", "space_group": "R-3m", "cell": {"a": 3.58, "c": 26.609}, "sites": [["Bi", "3a", 0, 0, 0], ["Zr", "3b", 0, 0, 0.5], ["S", "6c", 0, 0, 0.108]]}}, "notes_on_the_results": {"notes": ["Through its 6 S, Zr shares edges with 6 Zr. That count leaves out Bi.", "The formation energy is relative to rhombohedral Bi, ω-Zr (lower in r²SCAN than its usual form) and orthorhombic S₈.", "No lower state came from starting with parallel or opposed spins."]}, "run_times": {"relaxation_and_ground_state": ["The learned potential PET-MAD, first guess at the structure, which DFT may not use (4 atoms): 15 s on 4 vCPUs (AMD EPYC).", "Our DFT code, r²SCAN single point, 7 runs: from 5 s (4 atoms, 432 k-points, light settings) to 10 s (8 atoms, 200 k-points, spin-polarised, light settings) on 4 vCPUs (AMD EPYC), summing to 52 s.", "Our DFT code, r²SCAN single point, 2 runs (8 atoms, spin-polarised, light settings): 6 s (216 k-points) and 7 s (200 k-points) on 16 vCPUs (AMD EPYC).", "Our DFT code, r²SCAN relaxation (4 atoms, 432 k-points, 5 steps): 17 s on 4 vCPUs (AMD EPYC).", "Our DFT code, r²SCAN relaxation (4 atoms, 2,700 k-points, 5 steps): 15 s on 16 vCPUs (AMD EPYC).", "Our DFT code, r²SCAN single point with band energies (4 atoms, 578 k-points, bands at 267 k-points): 21 s on 4 vCPUs (AMD EPYC).", "Our DFT code, r²SCAN single point with density of states (4 atoms, 1,728 k-points): 16 s on 4 vCPUs (AMD EPYC).", "Our DFT code, r²SCAN+SOC single point with density of states (4 atoms, 1,728 k-points): 15 s on 16 vCPUs (AMD EPYC).", "Together these used 20 vCPU-minutes."]}}